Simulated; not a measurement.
{"formula": "V4ZnC3", "space_group": "P6_3/mmc", "property": "optical response and colour of a metal", "method": {"name": "r²SCAN", "program": "dft", "known_error": "In our tests on 21 metals, its reflectance near 633 nm missed the measured one by 4 percentage points in the median, but by 19 to 28 in copper, TiN and AuAl₂, and in an earlier test by 38 in VN."}, "notes": ["The spectrum is that of independent particles, without local fields or spin–orbit coupling. The free electrons' damping isn't calculated, but taken as 0.1 eV. The transitions between bands are smeared by 0.1 eV, and their lifetimes, which would smooth peaks and dips, are left out.", "A reflectance is a flat surface's at normal incidence, and the colour is that of its mirror reflection in daylight. They and ε are means over polarisations. The film is free-standing and has that mean ε, and the sunlight is AM1.5G. The sphere is far smaller than the wavelength, and a value for a range is a mean over photon energy. The dip is the lowest clear local minimum from 390 to 750 nm, and its place is only rough.", "The lowest plasmon is taken as the first energy at which ε₁ rises through zero with an ε₂ under 2, or under 5 if that zero is sharp. The strongest peak of energy loss can lie far higher. Over 8 eV ε₁ often grazes zero, so the plasmon can be many eV wide, and another zero could have counted. Its energy hasn't been tested against measurement."], "values": {"unscreened_plasma_energy_of_free_electrons_eV": 1.83, "least_unscreened_plasma_energy_over_polarisations_eV": 1.29, "polarisation_of_plasmon_and_onset": "across c", "lowest_plasmon_eV": 12.94, "interband_onset_eV": null, "reflectance_percent": {"450 nm": 48, "550 nm": 57, "633 nm": 59, "650 nm": 60}, "permittivity_at_633_nm": {"ε1": -2.5, "ε2": 25}, "dip_in_reflectance": {"wavelength_nm": 460, "reflectance_percent": 48}, "interband_ε2": {"0.5 eV": 51, "0.75 eV": 40, "1 eV": 41, "1.25 eV": 47, "1.5 eV": 48, "2 eV": 25, "3 eV": 17, "5 eV": 11}, "plasmonic_quality_−ε1/ε2_at_633_nm": 0.1, "colour_CIELAB": {"L*": 80, "a*": -1, "b*": 8, "C*": 8}, "sunlight_absorbed_by_an_opaque_piece_percent": 41, "daylight_through_a_10_nm_film_percent": 20, "width_of_hyperbolic_range_eV": 0.0, "absorption_of_a_small_sphere_in_water_um2_per_um3": {"400 to 700 nm": 13, "700 to 1350 nm": 2.9}, "mean_interband_ε2_from_800_to_2500_nm": 45}, "structure": {"cell": {"a": 2.908, "c": 22.619}, "sites": [["V", "4e", 0, 0, 0.1547], ["V", "4f", "1/3", "2/3", 0.0544], ["Zn", "2c", "1/3", "2/3", 0.25], ["C", "2a", 0, 0, 0], ["C", "4f", "1/3", "2/3", 0.6089]], "relaxed_in": "r²SCAN", "starting_structure": "a calculated one from the Open Quantum Materials Database"}, "ground_state": {"method": "r²SCAN", "program": "dft", "energy_above_hull_meV_per_atom": 47, "magnetic_order": "none"}, "notes_on_the_results": {"notes": ["The free electrons' plasma energy is 1.83 eV (2.1 across c and 1.3 along c). The plasmon is given for light polarised across c, where the crystal conducts best. That polarisation's ε₁ first rises through zero at 0.26 eV, but with an ε₂ of 100 that is too damped to count as a plasmon. The lowest zero that is sharp, or has little loss, is the plasmon at 12.94 eV.", "Up to 8 eV, the mean ε₂ of the transitions between bands has local peaks of 48 at 1.4 eV, 14 at 4.2 eV and 16 at 5.5 eV. For light polarised across c, the ε₂ of the transitions between bands is already over 1 at 0.3 eV, the lowest energy that is looked at, so no onset is given. A clear window, in which it stays under 1 just above the plasmon, is looked for only where the plasmon lies under 5 eV.", "At 633 nm, by axis, ε is −4.0 + 27i across c and 0.38 + 21i along c. Depending on the polarisation, it reflects 61% across c and 55% along c, a contrast of 7 points by the unrounded values.", "Between 0.5 and 5 eV, a small sphere of it in water absorbs with its most prominent peak at 4.63 eV, where its cross-section for each volume is 47 μm² per μm³ and ε is −0.24 + 8.4i for the polarisation that absorbs most. The sphere's plasmon needs ε₁ near −3.5 and a small ε₂.", "From 4.26 eV to 4.64 eV, ε₁ is negative for one polarisation and positive for another, and that is the widest of several such stretches. But to count as hyperbolic it has to be larger in size than ε₂ in both, and no such range is 0.05 eV wide. Within that stretch it comes nearest at 4.44 eV, where ε is −2.1 + 11i across c and 2.3 + 10i along c."]}, "run_times": {"this_property": ["r²SCAN single point with independent-particle optics (16 atoms, 450 k-points, 174 bands, k·p interpolation between the k-points): 2.3 min on 4 vCPUs (AMD EPYC)."]}}